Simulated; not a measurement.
{"formula": "NaAgRuCl6", "space_group": "P-31c", "property": "magnetocrystalline anisotropy and orbital moments", "method": {"name": "r²SCAN with spin–orbit coupling, by second variation with a local stand-in for r²SCAN's exchange–correlation kernel in the spins' response", "program": "dft", "known_error": "Our tests hardly cover such a crystal, and so don't give its error."}, "notes": ["These values belong to the calculated collinear order, which may well not be the real one, and another order would have others.", "Orbital moments are means over a site's atoms, within atomic spheres, in second variation, and positive where parallel to the atom's spin.", "With 4d and 5d ions we have set three insulators against measurements, whose sizes are uncertain by a factor of two or three. For SrRu₂O₆ and NaOsO₃ r²SCAN gave the measured easy axis, but a smaller size, by up to about five times, or fifteen with canting left out. For (NH₄)₂ReF₆, with rubidium standing in for its ammonium, it gave about twice the size that a powder's susceptibility suggests, and the other sign.", "The finest k-mesh has 864 points, with 227 empty bands and a smearing of 0.1 eV.", "The anisotropy is for 0 K, and includes the dipolar energy. We haven't tested the orbital moments against measurements.", "The remaining notes are on the crystal's structure and ground state.", "r²SCAN can choose the wrong magnetic order, or give one to a crystal that really has none."], "caution": "Some of these results are doubtful; see the notes after them.", "values": {"anisotropy_constant_MJ_per_m3": 0.34, "anisotropy_energy_meV_per_magnetic_atom": 0.45, "easy_axis": "[0 1 −0.84]", "hard_axis": "[210]", "direction_is_clear_of_the_known_error": null, "orbital_moments_μB": {"spins along [0 1 −0.84]": {"Ru": 0.109, "Cl": 0.007}, "spins along [0 1 0.40]": {"Ru": 0.099, "Cl": 0.006}}}, "structure": {"cell": {"a": 6.558, "c": 11.309}, "sites": [["Na", "2c", "1/3", "2/3", 0.25], ["Ag", "2b", 0, 0, 0], ["Ru", "2d", "2/3", "1/3", 0.25], ["Cl", "12i", 0.0437, 0.374, 0.629]], "relaxed_in": "r²SCAN", "starting_structure": "a calculated one from the Alexandria database"}, "ground_state": {"method": "r²SCAN", "program": "dft", "energy_above_hull_meV_per_atom": 19, "magnetic_order": "antiferromagnetic", "kind_of_order_is_decided_in_this_method": false}, "notes_on_the_results": {"notes": ["In the calculated order, spins are parallel out to 6.56 Å, and opposed in all of the Ru–Ru pairs at 6.81 Å and in all at 9.45 Å. The real crystal's pattern can be another.", "These values may be far off, even in sign, since it is an insulator whose Ru has 3 of one spin's d orbitals, and 1 of the other's, over 80% full. In a 4d or 5d ion with four d electrons, spin–orbit coupling may really cancel the moment.", "Spin–orbit coupling is added to the collinear state by second variation. In r²SCAN the spin moments within atomic spheres are Ru ±1.32, Cl ±0.04 μB. Without spin–orbit coupling, and on a rough k-mesh, the gap is about 0.2 eV.", "The easiest direction comes out as [0 1 −0.84]. Spins along [0 1 0.40] cost 0.45 meV per magnetic atom more, and along [210], the hardest, 5.19. The barrier between the first two is K = 0.340 MJ/m³, to within about 0.011 from the k-points and their smearing. The order has less symmetry than the crystal, and these directions are for one of its domains.", "In meV per magnetic atom, the energy along [0 1 0.40] less that along [0 1 −0.84] is made of +0.45 from spin–orbit coupling in second variation and +0.00 from the dipolar fields of every atom's moment, an anion's too (without a sample's shape). Half the change in each element's spin–orbit energy is Na +0.00, Ag +0.02, Ru +0.48, Cl −0.07. That splits what two elements cause together equally between them, and would add up to the first part if second order were exact.", "The DFT code's own check of how the spins respond is poor here, so second variation may be far off a self-consistent result.", "The remaining notes are on the crystal's structure and ground state.", "The magnetic order is undecided, since the lowest states are too close to rank with confidence.", "A distortion to a lower symmetry strains the crystal by up to 0.5% and shifts atoms by up to 0.04 Å, which is averaged out in the structure that is given.", "Without a U, the gap in r²SCAN of a compound with moments on an open d shell can be several times too narrow.", "The ground state leaves out spin–orbit coupling, which is strong on Ru, and can change or remove the moments, and with them the order and any gap."]}, "run_times": {"this_property": ["r²SCAN single point with force-theorem magnetic anisotropy, stopped by an error, 4 runs (18 atoms, spin-polarised): from 2.1 min (32 k-points) to 27 min (108 k-points, 864-point k-mesh for the non-self-consistent bands) on 16 vCPUs (Intel Xeon), summing to 39 min.", "r²SCAN single point with force-theorem magnetic anisotropy, 2 runs (18 atoms, spin-polarised): 3.0 min (32 k-points) and 10 min (108 k-points) on 16 vCPUs (Intel Xeon).", "r²SCAN single point with force-theorem magnetic anisotropy (18 atoms, 108 k-points, 864-point k-mesh for the non-self-consistent bands, spin-polarised): 16 min on 32 vCPUs (Intel Xeon).", "pymatgen, Ewald sums of magnetic dipoles: 2 s on 4 vCPUs (AMD EPYC).", "Together these used 22 vCPU-hours."]}}